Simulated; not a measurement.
{"material": "amorphous Al₀.₇Ba₀.₃O₁.₃₅ on 4H-SiC", "family": "amorphous insulators on GaN and silicon carbide", "design": {"channel": "4H-SiC", "host": "Al", "guest": "Ba", "share": 0.3, "nitrogen": 0}, "what": "one cell of amorphous Al₀.₇Ba₀.₃O₁.₃₅", "formula": "Al34Ba14O65", "method": "Quenched from the melt with the learned potential PET-MAD, which also gave the vibrations, and relaxed with its cell in r²SCAN (our DFT code). The gap with vibrations is from one snapshot, so its difference from the gap at rest is noisy. A gap is at Γ. It passes over one filled level for every 20 anions, and up to as many empty ones that are spread over fewer than ten atoms. Our DFT code is version 0.2.0, and VASP is version 6.6.1, in our patched build r10. PET-MAD gives forces in two ways, as the gradient of its energy and by a quicker direct prediction, which needn't agree with it. This cell was quenched with the gradient, and the glasses in the method's own check against measurements with the direct forces. The optical permittivity is from r²SCAN in VASP.", "check_against_measurements": {"summary": "Barriers for holes were compared with 18 photoemission values from three groups, mostly of simple oxides on GaN. A change of insulator within one group's values was 0.63 eV off, against 1.03 eV for predicting no change, but among the metal oxides alone it was hardly better than predicting no change. Barriers for electrons failed the same check (1.6 eV off, no better than no change), and oxynitrides, the interface's own dipole and the other properties are unchecked.", "properties": {"barrier for holes": {"bar": "missed, with an error in a change of 0.63 eV, where 0.5 was allowed and predicting no change gives 1.03", "least_change_taken_as_resolved": "0.65 eV"}}, "failed": {"barrier for electrons": "an error in a change of 1.63 eV, against a bar of 0.50 and 1.60 for predicting no change"}}, "known_limit": "Against 12 measured cases on GaN and SiC, ten of this method's conduction edges were within about 0.8 eV, as often high as low. MgO's was about 3 eV too low, and that of an oxide of Al and Ti 1.5 eV too high. So a change in the barrier for electrons between insulators was no better than predicting none.", "caveats": ["By our own rule, a cell is partly crystallised if its cations' strongest Bragg peak is over half a perfect crystal's. Glassy ones have 0.15 to 0.4 of it, and some lie between.", "The hybrid's gaps of these glasses can miss those of real films by about 2 eV either way. Silica's is 9.9 eV against a measured 8.9 (Afanas'ev and Stesmans, 2000), and MgO's barriers on GaN are 2.3 eV for holes and 0.1 for electrons, against a measured 1.2 and 2.8 (Supardan and colleagues, 2019)."], "quench_ps": 13.8, "partly_crystallised": false, "density_g_cm3": 3.755, "optical_permittivity_zz": 2.789, "gap_ev": {"r2scan": 4.075, "hse06": 5.088, "dielectric_dependent_pbe0": 6.828, "dielectric_dependent_pbe0_with_vibrations": 6.672}, "cations": {"Al": {"anions_around": 4.059, "median_bond_angstrom": 1.768}, "Ba": {"anions_around": 6.143, "median_bond_angstrom": 2.757}}, "largest_force_left_ev_angstrom": 0.016, "structure_from_learned_potential": {"lattice_angstrom": [[11.998, 0.0, 0.0], [0.0, 11.998, 0.0], [0.0, 0.0, 11.998]], "sites_fractional": [["Al", 0.755, 0.2973, 0.846], ["O", 0.4664, 0.9001, 0.6912], ["O", 0.1248, 0.7131, 0.7682], ["O", 0.6097, 0.2338, 0.3387], ["O", 0.5638, 0.5616, 0.8674], ["Al", 0.8276, 0.8358, 0.9439], ["Al", 0.2721, 0.6017, 0.5404], ["O", 0.8801, 0.4953, 0.2647], ["O", 0.1656, 0.1264, 0.682], ["O", 0.7307, 0.0242, 0.3004], ["O", 0.3176, 0.7258, 0.6182], ["Al", 0.0067, 0.2006, 0.449], ["Ba", 0.0545, 0.2441, 0.9747], ["O", 0.2786, 0.9693, 0.5584], ["O", 0.8724, 0.9269, 0.4431], ["O", 0.4993, 0.7947, 0.9042], ["Ba", 0.8469, 0.816, 0.254], ["Ba", 0.2598, 0.9475, 0.0825], ["O", 0.8373, 0.021, 0.6594], ["Al", 0.4022, 0.3859, 0.5763], ["O", 0.6711, 0.0998, 0.5186], ["O", 0.0892, 0.3385, 0.7709], ["Al", 0.0591, 0.6165, 0.6727], ["Al", 0.1292, 0.6659, 0.1374], ["Ba", 0.4638, 0.2525, 0.0283], ["Ba", 0.4105, 0.1403, 0.7137], ["O", 0.9189, 0.0632, 0.8858], ["O", 0.848, 0.9179, 0.0633], ["O", 0.036, 0.3705, 0.1437], ["O", 0.6636, 0.4565, 0.3696], ["O", 0.9887, 0.558, 0.7925], ["Al", 0.1537, 0.2726, 0.6555], ["Al", 0.7579, 0.5546, 0.3129], ["O", 0.3589, 0.4934, 0.4795], ["O", 0.2857, 0.8614, 0.8267], ["O", 0.6901, 0.2788, 0.9721], ["Al", 0.832, 0.6646, 0.5464], ["Al", 0.7458, 0.2122, 0.0891], ["Ba", 0.5494, 0.6202, 0.472], ["Al", 0.5344, 0.5484, 0.1789], ["O", 0.4174, 0.5908, 0.2684], ["O", 0.4948, 0.4723, 0.6496], ["O", 0.1046, 0.0888, 0.4443], ["Al", 0.7509, 0.428, 0.6329], ["Al", 0.0308, 0.6729, 0.8825], ["O", 0.0415, 0.745, 0.2225], ["O", 0.3423, 0.6343, 0.8478], ["Al", 0.7882, 0.0449, 0.4298], ["Al", 0.4187, 0.9104, 0.3198], ["Al", 0.3795, 0.8651, 0.5765], ["Al", 0.6065, 0.2329, 0.4864], ["O", 0.6273, 0.1336, 0.1292], ["Al", 0.9161, 0.356, 0.2275], ["O", 0.2808, 0.955, 0.2939], ["O", 0.2565, 0.7422, 0.1217], ["Al", 0.9626, 0.4118, 0.7676], ["Al", 0.6475, 0.3556, 0.2664], ["Al", 0.3861, 0.7051, 0.1685], ["O", 0.4603, 0.3361, 0.8391], ["Al", 0.9308, 0.0338, 0.0319], ["O", 0.2488, 0.3394, 0.0513], ["O", 0.7391, 0.926, 0.8596], ["O", 0.4672, 0.626, 0.069], ["O", 0.7311, 0.5711, 0.6044], ["O", 0.4591, 0.8252, 0.2045], ["O", 0.9755, 0.6387, 0.5586], ["O", 0.0837, 0.293, 0.5321], ["O", 0.8778, 0.1569, 0.0867], ["O", 0.1749, 0.5427, 0.6285], ["O", 0.8227, 0.7898, 0.6204], ["O", 0.5508, 0.4052, 0.1673], ["O", 0.8837, 0.3594, 0.8784], ["O", 0.7516, 0.1765, 0.7602], ["O", 0.2932, 0.3216, 0.651], ["Ba", 0.7689, 0.5268, 0.0111], ["Al", 0.1453, 0.0291, 0.5722], ["O", 0.4383, 0.0257, 0.9101], ["Ba", 0.6629, 0.7452, 0.7576], ["Ba", 0.6024, 0.915, 0.0523], ["Ba", 0.1336, 0.8343, 0.3882], ["O", 0.252, 0.3776, 0.2986], ["O", 0.1928, 0.5451, 0.1989], ["Ba", 0.2634, 0.4416, 0.8548], ["Ba", 0.0405, 0.4761, 0.4279], ["O", 0.7713, 0.3214, 0.1891], ["O", 0.22, 0.629, 0.4071], ["O", 0.6877, 0.4025, 0.7674], ["O", 0.0762, 0.0269, 0.0378], ["O", 0.7397, 0.7253, 0.9699], ["O", 0.8741, 0.1523, 0.4936], ["O", 0.9693, 0.2831, 0.3381], ["Al", 0.4662, 0.6532, 0.9232], ["Al", 0.4261, 0.9015, 0.8344], ["O", 0.9489, 0.7911, 0.8801], ["O", 0.4862, 0.0402, 0.3035], ["Ba", 0.0893, 0.9492, 0.8176], ["O", 0.8929, 0.4047, 0.6429], ["Al", 0.7783, 0.1634, 0.6096], ["O", 0.0466, 0.9227, 0.6034], ["Al", 0.6122, 0.0998, 0.2707], ["Al", 0.8058, 0.0408, 0.8007], ["Al", 0.1802, 0.4, 0.1654], ["Al", 0.2894, 0.5225, 0.3227], ["O", 0.6674, 0.6063, 0.2052], ["O", 0.4693, 0.2631, 0.5239], ["O", 0.7078, 0.3004, 0.5681], ["O", 0.7847, 0.6632, 0.4064], ["Al", 0.5447, 0.4418, 0.7841], ["Ba", 0.3002, 0.1652, 0.372], ["O", 0.439, 0.8348, 0.4464], ["Al", 0.9004, 0.9086, 0.5852], ["Al", 0.2718, 0.7298, 0.766], ["O", 0.0781, 0.6251, 0.0062]]}, "structure_after_r2scan": {"lattice_angstrom": [[11.986, 0.145, -0.095], [0.145, 11.801, -0.075], [-0.095, -0.075, 12.135]], "sites_fractional": [["Al", 0.7564, 0.2965, 0.8464], ["O", 0.4684, 0.8987, 0.6941], ["O", 0.1251, 0.7129, 0.7659], ["O", 0.6123, 0.2326, 0.3405], ["O", 0.5654, 0.5623, 0.8714], ["Al", 0.8283, 0.837, 0.9444], ["Al", 0.2709, 0.6043, 0.5364], ["O", 0.879, 0.4961, 0.2667], ["O", 0.1647, 0.1262, 0.6823], ["O", 0.7322, 0.0185, 0.3018], ["O", 0.3195, 0.7274, 0.6157], ["Al", 0.0042, 0.1995, 0.4502], ["Ba", 0.0548, 0.2449, 0.9769], ["O", 0.2839, 0.974, 0.5569], ["O", 0.8767, 0.9206, 0.4449], ["O", 0.4968, 0.797, 0.9078], ["Ba", 0.8426, 0.8109, 0.2518], ["Ba", 0.2678, 0.9583, 0.0848], ["O", 0.8481, 0.0215, 0.6627], ["Al", 0.4005, 0.3867, 0.5765], ["O", 0.6744, 0.0952, 0.5191], ["O", 0.0906, 0.338, 0.7719], ["Al", 0.0592, 0.6152, 0.6697], ["Al", 0.1306, 0.6674, 0.1318], ["Ba", 0.4658, 0.2492, 0.0237], ["Ba", 0.4116, 0.1411, 0.712], ["O", 0.9148, 0.0661, 0.8912], ["O", 0.849, 0.9195, 0.0641], ["O", 0.0371, 0.3706, 0.1483], ["O", 0.6614, 0.4586, 0.3678], ["O", 0.9903, 0.5576, 0.7877], ["Al", 0.1531, 0.2742, 0.6545], ["Al", 0.7549, 0.5553, 0.3132], ["O", 0.3596, 0.4934, 0.4771], ["O", 0.2848, 0.8649, 0.8206], ["O", 0.6936, 0.2757, 0.971], ["Al", 0.8287, 0.6636, 0.547], ["Al", 0.7478, 0.2115, 0.09], ["Ba", 0.5479, 0.6204, 0.4743], ["Al", 0.5324, 0.5483, 0.1802], ["O", 0.4166, 0.5925, 0.2685], ["O", 0.4926, 0.4731, 0.6511], ["O", 0.1023, 0.084, 0.4464], ["Al", 0.7465, 0.4261, 0.6363], ["Al", 0.0342, 0.672, 0.8789], ["O", 0.0373, 0.7421, 0.2159], ["O", 0.3437, 0.6351, 0.8444], ["Al", 0.7899, 0.0405, 0.4306], ["Al", 0.4218, 0.912, 0.3216], ["Al", 0.383, 0.8658, 0.5765], ["Al", 0.6052, 0.2292, 0.4861], ["O", 0.6312, 0.1331, 0.1307], ["Al", 0.9157, 0.3535, 0.2272], ["O", 0.2832, 0.9595, 0.2957], ["O", 0.2532, 0.75, 0.1227], ["Al", 0.9609, 0.4099, 0.7693], ["Al", 0.6465, 0.354, 0.2672], ["Al", 0.3826, 0.7068, 0.169], ["O", 0.4573, 0.3392, 0.8393], ["Al", 0.9331, 0.0339, 0.0348], ["O", 0.2487, 0.3334, 0.0532], ["O", 0.7389, 0.927, 0.8578], ["O", 0.4626, 0.6249, 0.0691], ["O", 0.7297, 0.5715, 0.6062], ["O", 0.4589, 0.8251, 0.2057], ["O", 0.9719, 0.6318, 0.5571], ["O", 0.0825, 0.2939, 0.5313], ["O", 0.8833, 0.1601, 0.0933], ["O", 0.1776, 0.5445, 0.6236], ["O", 0.8232, 0.7903, 0.6231], ["O", 0.5482, 0.4025, 0.1681], ["O", 0.8839, 0.3613, 0.8804], ["O", 0.7492, 0.1763, 0.7579], ["O", 0.2921, 0.3218, 0.6478], ["Ba", 0.7578, 0.5246, 0.0104], ["Al", 0.1468, 0.0263, 0.5734], ["O", 0.4343, 0.0313, 0.9102], ["Ba", 0.6604, 0.7478, 0.757], ["Ba", 0.6043, 0.9101, 0.055], ["Ba", 0.1307, 0.8438, 0.3767], ["O", 0.2508, 0.3782, 0.2998], ["O", 0.1986, 0.5468, 0.1943], ["Ba", 0.2588, 0.4445, 0.8613], ["Ba", 0.0439, 0.4768, 0.4202], ["O", 0.7694, 0.3231, 0.1895], ["O", 0.2188, 0.6328, 0.4041], ["O", 0.6854, 0.403, 0.7693], ["O", 0.079, 0.0262, 0.0369], ["O", 0.7397, 0.7287, 0.9724], ["O", 0.8735, 0.1511, 0.4937], ["O", 0.9678, 0.2792, 0.3375], ["Al", 0.4645, 0.6544, 0.9251], ["Al", 0.4239, 0.9043, 0.8348], ["O", 0.9497, 0.7918, 0.8814], ["O", 0.4883, 0.0414, 0.3003], ["Ba", 0.0863, 0.9526, 0.8171], ["O", 0.8865, 0.3914, 0.6497], ["Al", 0.7807, 0.1637, 0.6099], ["O", 0.0533, 0.916, 0.603], ["Al", 0.6142, 0.0985, 0.2698], ["Al", 0.8064, 0.0405, 0.8001], ["Al", 0.1818, 0.3988, 0.1662], ["Al", 0.2908, 0.5245, 0.3214], ["O", 0.665, 0.6073, 0.204], ["O", 0.4679, 0.2605, 0.5233], ["O", 0.7029, 0.3001, 0.5683], ["O", 0.778, 0.6643, 0.4092], ["Al", 0.5417, 0.443, 0.7851], ["Ba", 0.2963, 0.1679, 0.3802], ["O", 0.4448, 0.8372, 0.4481], ["Al", 0.906, 0.9044, 0.5859], ["Al", 0.2718, 0.7307, 0.7607], ["O", 0.0901, 0.6218, 0.9984]]}, "run_times": ["r²SCAN and HSE06 on the channel's crystal in our DFT code (8 atoms): 8 s on 16 vCPUs (Intel Xeon).", "melt and quench of the insulator on the channel with PET-MAD, 10 runs (281 atoms): 620 to 1,746 s each on 16 vCPUs (AMD EPYC, Intel Xeon).", "r²SCAN relaxation of the stack in our DFT code, 10 runs (377 atoms): 196 to 502 s each on 16 vCPUs (Intel Xeon).", "melt, quench and vibrations of the glass with PET-MAD, on its energy's gradient, 6 runs (113 atoms): 2,256 to 2,807 s each on 4 vCPUs (Intel Xeon).", "r²SCAN relaxation of the glass in our DFT code, 6 runs (113 atoms): 112 to 274 s each on 16 vCPUs (AMD EPYC, Intel Xeon).", "levels of the glass in our DFT code, once with HSE06 and twice with dielectric-dependent PBE0, 6 runs (113 atoms): 179 to 450 s each on 16 vCPUs (AMD EPYC, Intel Xeon)."]}